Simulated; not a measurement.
{"film": "amorphous In–Sc oxide (In:Sc = 5:1)", "atoms_in_a_cell": {"In": 50, "Sc": 10, "O": 90}, "method": "Plane-wave PAW calculations in our DFT code, on periodic amorphous cells of 52 to 72 metal atoms, which a learned potential quenched and r²SCAN relaxed. The other methods are single points there, and the nuclei are at rest. DD-PBE0 has 1/ε∞ of exact exchange, and HISS is a double range-separated hybrid. DD-RSH-CAM has Thomas and Fermi's range here, counting any filled outer d shells, which isn't fitted to ε(q) as the published method's is. In the gaps that share is 0.246 and that range 1.26 Å⁻¹, while for ε∞ DD-PBE0's share is 1.11 over r²SCAN's ε∞ of the cell. The structures are from the one k-point (¼, ¼, ¼), and the levels and masses from a 2×2×2 mesh that includes Γ. Permittivities are by perturbation theory, with the field on a shifted 2×2×2 mesh in r²SCAN, and at that one k-point in DD-PBE0, which lowered a hybrid's ε∞ by 1% in a cell of InGaZnO₄. The middle of the smooth cutoff is at 540 eV, or 510 in the hybrids and 570 in TASK, and the ageing's trials were at 330.", "film's_making": "The film is modelled by 6 cubic and periodic cells of 150 atoms, with no surface and no hydrogen of their own. They're fully oxidised (In at +3, Sc at +3), so no cation dopes them, and they have no carriers. A learned potential cooled each from a melt, at 30 K/ps from 1,900 to 700 K, at no pressure. Its cations began mixed at random, and cells so small can't show whether they would separate. 2 more of this film's cells were dropped for beginning to crystallise. r²SCAN relaxed the cells to zero pressure, though a cube keeps a shear stress, mostly of 1 to 2 GPa, and aged them: it put a vacancy (neutral, and +2) or a proton at each O, or a hydride beside each metal atom, relaxed, undid that and relaxed again, and kept forms that were over 0.04 eV lower with no O–O or metal–metal bond. A wider search can still find lower ones. A sputtered or ALD film isn't made so, and its structure may differ.", "definitions": "The gap is from the highest filled level to the lowest empty one. The former is a localised tail state, so it isn't a Tauc gap. An edge's zero is the electrostatic potential within 0.5 Å of the O nuclei, less the free atom's, as a mean. It depends on the PAW datasets, so only changes between films in one method mean anything. Those aren't band offsets, since the zero moves with O's neighbours, as a core level does. The mass is the mean of three at the conduction band's minimum, with no carriers. The ions' part is harmonic and at fixed strain, and one soft mode can raise it greatly, so a film's is its cells' median. A metal atom is bonded to each O within 2.65 Å for In and 2.7 Å for Sc. The number of atoms that a state is spread over is the inverse of the sum of their shares' squares. Bragg strength is the mean of the three largest |⟨exp(ik·r)⟩|², and crystal-like atoms are counted by Steinhardt's q₆, each for the more ordered of the cations and the anions. A cell that passed 0.35 or 25% was dropped.", "known_errors": "The following tests are of the same methods in amorphous In–Ga–Zn oxides, and not in this film. In one cell of InGaZnO₄, Γ alone gave gaps within 0.05 eV (1.1%) of this mesh's in r²SCAN, TASK, HSE06, PBE0, DD-RSH-CAM and G₀W₀, and finer meshes raised r²SCAN's ε∞ by 0.4%. G₀W₀'s gap there, at Γ, was 21% wider from HSE06 than from r²SCAN. Before any ageing, eight cells of InGaZnO₄ that were three times as large had mean gaps at Γ 11 ± 4% narrower in r²SCAN and 7 ± 2% in HSE06 than eight of 168 atoms (with standard errors). So the gap isn't converged in size, probably since a larger cell holds a deeper tail state. In r²SCAN those cells were 1.3 ± 0.8% denser, and their mean bonds 0.1 to 0.2% longer. For ten cells drawn at random across the films, r²SCAN in VASP (at 600 eV, with its own PAW datasets) gave gaps at Γ 1.2 to 2.7% narrower than our DFT code's, and pressures of 0.8 to 1.1 GPa, which our DFT code's stiffnesses turn into 0.8 to 1.2% more volume. With harder datasets, at 750 eV and Γ alone, one of them had −0.6 GPa.", "lab_check": "Measured amorphous oxides with Sn, Si or Mg were compared with the nearest of our films, or with a mean of two. Films with W, Al, Hf or any other added cation weren't checked, nor were any masses, edges or permittivities. Four densities, of In–Si and In–Sn oxides, were 7.2% off in r²SCAN (root mean square), and their changes by 60% of the measured ones, which misses our bars of 5 and 50%. In–Si's three were 5 to 9% too high and In–Sn's 4% too low, but they were measured in different ways. With no bar set, ours were 16 and 21% denser than an ALD Sn–Zn oxide and SnO₂ from solution. The peaks of nine In–O, Sn–O and Zn–O bond lengths were 0.8% off (root mean square), within our bar of 2%. Against six measured gaps of oxides with Sn or Mg, HSE06's were 17 to 45% too narrow (31% on average), which misses our bar of 15%, r²SCAN's 63% and TASK's 36%, while DD-RSH-CAM's were on average 18% too wide. HISS's and DD-PBE0's were 12 and 15% off, either way (root mean squares). No method gave the changes from film to film better than guessing none, though the papers' ways of reading a gap differ by about as much as their films do. A measured gap is an extrapolated onset, which leaves out the tail states that set these.", "cell": 2, "structure_in_r²SCAN": {"cube's_side_Å": 12.5075, "positions_Å": ["In 4.565 3.921 1.960", "In 3.006 5.476 4.277", "In 3.704 2.392 10.822", "In 6.991 2.432 11.857", "In 8.076 5.418 0.914", "In 6.695 10.998 4.464", "In 8.147 1.873 2.339", "In 1.841 2.015 4.780", "In 11.797 1.970 6.990", "In 5.886 3.439 8.503", "In 4.758 8.587 5.079", "In 7.505 9.013 7.212", "In 11.616 6.182 2.202", "In 11.966 12.263 4.642", "In 1.137 12.480 2.177", "In 10.323 3.180 12.078", "In 2.493 5.857 9.914", "In 11.630 6.300 11.574", "In 9.336 5.373 7.141", "In 1.199 3.688 1.179", "In 12.413 5.219 5.492", "In 5.723 7.649 1.332", "In 1.762 11.905 11.263", "In 3.319 11.544 5.180", "In 2.560 3.792 7.418", "In 2.851 0.684 8.005", "In 1.151 8.892 4.026", "In 6.788 8.525 10.355", "In 10.778 8.163 5.974", "In 5.143 5.398 11.655", "In 4.515 0.373 1.225", "In 0.310 10.564 7.538", "In 6.144 12.395 7.168", "In 9.161 4.859 4.073", "In 12.104 5.227 8.739", "In 12.420 9.408 1.066", "In 5.180 1.591 4.135", "In 10.029 10.450 3.140", "In 8.151 2.149 5.531", "In 11.241 0.045 9.972", "In 7.414 11.484 0.833", "In 7.884 8.088 3.501", "In 9.367 8.578 12.477", "In 4.700 6.586 7.939", "In 0.596 8.956 10.280", "In 0.459 2.606 10.433", "In 2.111 6.909 1.002", "In 8.657 5.335 10.258", "In 8.931 2.028 8.725", "In 5.189 11.772 10.700", "Sc 11.539 2.579 3.072", "Sc 8.489 11.259 10.383", "Sc 6.097 4.993 5.022", "Sc 1.686 7.571 6.894", "Sc 9.838 8.255 9.092", "Sc 3.481 9.721 8.565", "Sc 3.690 8.581 11.404", "Sc 9.755 11.642 6.953", "Sc 10.868 12.332 0.562", "Sc 4.160 10.162 2.205", "O 1.467 1.949 7.004", "O 6.886 2.813 3.803", "O 3.108 9.664 4.089", "O 5.370 10.933 0.667", "O 5.471 4.812 6.975", "O 8.177 4.158 8.582", "O 0.195 11.104 9.706", "O 12.397 6.642 7.117", "O 12.471 10.398 3.083", "O 0.383 11.521 0.308", "O 1.400 4.115 9.152", "O 7.786 11.084 6.763", "O 11.411 1.903 9.029", "O 7.905 10.429 2.836", "O 9.377 12.379 8.876", "O 9.570 2.684 3.766", "O 12.138 4.614 3.524", "O 3.494 7.787 9.566", "O 10.200 6.123 8.982", "O 1.877 1.026 9.913", "O 12.171 1.897 4.922", "O 9.894 8.565 4.068", "O 0.673 7.747 2.368", "O 1.321 8.576 12.216", "O 5.117 9.785 10.154", "O 3.720 1.154 5.581", "O 4.556 3.985 4.107", "O 0.446 5.602 0.623", "O 5.624 8.842 3.027", "O 8.557 7.449 10.682", "O 1.595 6.901 4.905", "O 0.240 9.111 5.865", "O 1.557 12.379 4.325", "O 0.560 6.708 10.065", "O 4.946 11.835 3.395", "O 7.115 4.788 11.511", "O 3.845 2.543 8.458", "O 4.800 3.405 12.443", "O 2.672 10.218 10.505", "O 8.851 2.431 10.758", "O 5.746 2.238 10.224", "O 9.071 7.585 7.153", "O 5.565 7.561 11.744", "O 8.395 3.256 0.837", "O 11.620 1.322 11.706", "O 11.595 3.218 1.197", "O 6.786 0.518 5.147", "O 11.652 4.250 10.669", "O 4.023 1.946 2.441", "O 11.072 8.487 10.642", "O 9.665 5.568 2.275", "O 8.257 9.632 9.157", "O 2.394 11.269 7.201", "O 11.077 7.629 0.691", "O 4.697 6.533 4.916", "O 9.659 1.439 6.760", "O 7.081 12.408 11.168", "O 6.528 1.095 1.099", "O 1.432 8.987 8.358", "O 2.732 5.103 2.159", "O 1.963 3.035 11.866", "O 5.116 10.795 5.986", "O 6.355 7.725 8.379", "O 10.117 11.534 11.390", "O 4.572 5.062 9.633", "O 9.771 5.332 12.038", "O 6.907 8.895 5.237", "O 3.688 8.415 1.111", "O 8.118 4.259 5.812", "O 11.848 12.243 6.815", "O 7.010 1.801 7.577", "O 3.763 0.409 11.710", "O 1.853 4.099 5.417", "O 3.192 6.296 11.839", "O 7.418 6.110 3.965", "O 2.681 5.904 7.631", "O 10.668 9.749 7.585", "O 5.844 5.550 1.368", "O 3.721 8.403 6.930", "O 10.446 10.228 1.127", "O 4.647 12.056 8.621", "O 10.042 11.545 4.877", "O 11.596 0.451 2.537", "O 10.412 6.043 5.336", "O 9.059 0.189 1.462", "O 2.838 11.568 1.555", "O 1.244 2.176 2.666", "O 7.891 7.612 1.347", "O 7.878 9.908 11.928", "O 11.372 4.083 7.062"], "greatest_shear_stress_from_being_held_cubic_GPa": 2.1}, "network_in_r²SCAN": {"percent_of_atoms_by_their_number_of_bonds": {"In": {"5": 32, "6": 66, "7": 2}, "Sc": {"5": 10, "6": 70, "7": 20}, "O": {"3": 18, "4": 80, "5": 2}}, "bonds'_quartiles_Å": {"In–O": [2.118, 2.169, 2.24], "Sc–O": [2.071, 2.16, 2.199]}, "percent_of_linked_polyhedra_that_share": {"a corner": 63, "an edge": 35, "a face": 2}, "radius_of_a_cell's_widest_void_to_the_nuclei_Å": 2.3, "Bragg_strength": 0.24, "percent_of_crystal-like_atoms": 2, "mean_Bader_charges_e": {"In": 1.93, "Sc": 2.1, "O": -1.3}}, "edge_states_in_HSE06": {"highest_filled": {"atoms_that_it_is_spread_over": 9, "percent_on": {"In": 5, "Sc": 1, "O": 94}}, "lowest_empty": {"atoms_that_it_is_spread_over": 134, "percent_on": {"In": 42, "Sc": 3, "O": 55}}}, "warnings_on_these_values": ["permittivities: soft_polar_mode", "DD-PBE0's ε∞: coarse_field_mesh"], "values": {"gap, in eV": {"r²SCAN": 1.55, "TASK": 2.46, "HSE06": 2.46, "HISS": 3.33, "DD-PBE0": 3.12, "DD-RSH-CAM": 3.78}, "valence edge against a reference at the O atoms, in eV": {"r²SCAN": -10.6, "TASK": -11.16, "HSE06": -11.28, "HISS": -12.31, "DD-PBE0": -11.66, "DD-RSH-CAM": -12.38}, "conduction edge against a reference at the O atoms, in eV": {"r²SCAN": -9.05, "TASK": -8.7, "HSE06": -8.82, "HISS": -8.98, "DD-PBE0": -8.54, "DD-RSH-CAM": -8.6}, "electron's effective mass, in m₀": {"r²SCAN": 0.248, "TASK": 0.295, "HSE06": 0.261}, "optical permittivity ε∞": {"r²SCAN": 4.5, "DD-PBE0": 4.1}, "ions' part of the static permittivity": {"r²SCAN": 12.8}, "density, in g/cm³": {"r²SCAN": 6.48}, "mean In–O bond, in Å": {"r²SCAN": 2.195}, "mean Sc–O bond, in Å": {"r²SCAN": 2.163}, "mean number of bonds of In": {"r²SCAN": 5.7}, "mean number of bonds of Sc": {"r²SCAN": 6.1}, "mean number of bonds of O": {"r²SCAN": 3.84}}, "ageing_in_r²SCAN": {"trials": 330, "distinct_lower_forms_found,_summed_over_their_rounds": 0, "lower_forms_taken": 0, "each_cell's_fall_in_energy_eV": [0.0], "like_trials_afterwards_at_random_sites": 24, "falls_of_over_0.04_eV_in_those": []}, "note_on_the_runs": "A run of the ageing, or of its test, holds up to about 50 relaxations, of which only the longest gives the steps and atoms below. A figure in a warning there is one run's.", "run_times": ["anneals by molecular dynamics, and relaxations with a learned potential, and not DFT, 3 runs (150 atoms): 81 to 878 s each on one shared H100.", "r²SCAN relaxation of the atoms and the volume, in our DFT code (150 atoms): 39 s on 16 vCPUs (AMD EPYC).", "rough r²SCAN relaxations that age the cell, in our DFT code, 110 runs (149 to 151 atoms): 192 to 1,655 s each on 8 vCPUs (AMD EPYC, Intel Xeon).", "permittivities by perturbation theory, in r²SCAN and then DD-PBE0, in our DFT code (150 atoms): 1,269 s on 32 vCPUs (AMD EPYC).", "single points in r²SCAN, TASK, HSE06, HISS, DD-PBE0, DD-RSH-CAM, with the search for lower states, in our DFT code (150 atoms): 161 s on one H100.", "effective masses by perturbation theory, in r²SCAN, TASK and HSE06, in our DFT code (150 atoms): 20 s on one H100.", "r²SCAN relaxations that test the cell's ageing, in our DFT code (149 atoms): 4,149 s on 16 vCPUs (Intel Xeon)."]}